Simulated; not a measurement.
{"formula": "CaCuP2O7", "space_group": "P2_1/c", "property": "orbital make-up of the electronic states", "method": {"name": "r²SCAN, with Löwdin's projections of the states", "program": "our DFT code", "known_error": "In our tests on 61 crystals, our DFT code and VASP agreed within 0.05 eV on a centre and 1 point on a share nine times in ten, but another choice of orbitals often changes a share by 10 to 60% of itself, and typically moves a centre by 0.1 eV, or by 0.3 for an early metal's d and 0.7 for a metal's p."}, "notes": ["Our DFT code projects the states on free atoms' orbitals, made orthogonal by Löwdin's method, and our own script averages over energy, so counts and shares are approximate.", "A shell's centre is the mean energy of the middle 80% of its filled states, over all its element's atoms, and its marks are the means around their 10% and 90% points. Its count includes its share of the bonds, so a formally empty shell has one too.", "What a shell has below the lowest energy that is counted, as in the 2s bands of N, O and F, is left out, so its count can be short.", "Energies are from the valence-band top, and states are counted down to −12 eV. A shell may have gaps between its marks, so its centre is a mean and needn't be a level. Weight in a distant band can pull a mark far out, and the centre too.", "The shares of the highest filled and the lowest empty state are means over any states that are degenerate with them. Those within 0.3 eV can differ, since a flatter band nearby can outweigh that state.", "The rest of the states lies in shells that aren't named, such as most elements' outer s, or in no orbital, as between the atoms. Most metals' empty p shells aren't projected on, so their neighbours' counts and shares take in part of that weight.", "The empty d shell of Ca is projected on for the shares, and not for the counts.", "The d shell of Ca is wide enough to take in part of the neighbours' states, so its weight in the filled states can be too high.", "The remaining notes are on the crystal's structure and ground state.", "r²SCAN can choose the wrong magnetic order, or give one to a crystal that really has none."], "caution": "The crystal's structure or ground state is in some doubt; see the notes after the results.", "values": {"filled_shells": {"Cu 3d": {"electrons_per_atom": 9.2, "centre_eV": -1.94, "lower_mark_eV": -4.6, "upper_mark_eV": -0.6}, "P 3p": {"electrons_per_atom": 1.1, "centre_eV": -6.14, "lower_mark_eV": -9.4, "upper_mark_eV": -3.1}, "O 2p": {"electrons_per_atom": 5.1, "centre_eV": -3.77, "lower_mark_eV": -7.3, "upper_mark_eV": -1.3}}, "shares_within_0.3_eV_of_the_valence_band_top_percent": {"Cu 3d": 64, "O 2p": 32, "P 3p": 1, "the rest": 4}, "shares_within_0.3_eV_of_the_conduction_band_bottom_percent": {"Cu 3d": 67, "O 2p": 26, "P 3p": 1, "the rest": 5}, "shares_of_the_highest_filled_state_percent": {"Cu 3d": 61, "O 2p": 34, "P 3p": 1, "the rest": 3}, "shares_of_the_lowest_empty_state_percent": {"Cu 3d": 67, "O 2p": 26, "P 3p": 1, "Ca 3d": 1, "the rest": 5}}, "structure": {"cell": {"a": 5.233, "b": 8.035, "c": 13.256, "beta": 111.72}, "sites": [["Ca", "4e", 0.0126, 0.1786, 0.2242], ["Cu", "4e", 0.3163, 0.64, 0.6109], ["P", "4e", 0.3265, 0.2011, 0.0148], ["P", "4e", 0.4108, 0.0277, 0.6643], ["O", "4e", 0.1158, 0.1851, 0.9018], ["O", "4e", 0.1782, 0.0434, 0.7054], ["O", "4e", 0.2517, 0.1021, 0.0995], ["O", "4e", 0.3108, 0.1059, 0.5455], ["O", "4e", 0.3303, 0.6229, 0.7657], ["O", "4e", 0.3738, 0.6653, 0.4716], ["O", "4e", 0.498, 0.6496, 0.1547]], "relaxed_in": "r²SCAN", "starting_structure": "a measured one from the Crystallography Open Database"}, "ground_state": {"method": "r²SCAN", "program": "our DFT code", "energy_above_hull_meV_per_atom": 0, "magnetic_order": "antiferromagnetic"}, "notes_on_the_results": {"notes": ["The remaining notes are on the crystal's structure and ground state.", "Learned potentials relaxed some other structures of this formula and put them higher, and DFT didn't calculate them, so one may still be lower.", "Without a U, the gap in r²SCAN of a compound with moments on an open d shell can be several times too narrow."]}, "run_times": {"this_property": ["Our DFT code, r²SCAN single point with density of states, 2 runs (44 atoms, 45 k-points, 385-point k-mesh for the density of states, spin-polarised): 5.6 min each on 16 vCPUs (AMD EPYC).", "Of these, the runs added for the analysis of the shells (methods run: r²SCAN) used 90 vCPU-minutes.", "Of these, the runs added for the analysis of the band edges (methods run: r²SCAN) used 90 vCPU-minutes.", "A calculation may also rest on runs that weren't added for it."]}}